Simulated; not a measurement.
{"what": "Modifying a surface, as before an etch: added S, on bare ZrN(100)", "coverage": "12 S atoms in the cell, which is 14.3 per nm², or 3/2 for each (1×1) cell of the unreconstructed face", "series": "The coverage changes, through 1, 2, 4, 6, 8, 12 and 16 in the cell.", "method": "Plane-wave PAW DFT in our DFT code, with a smooth cutoff centred on 570 eV, a shifted 4×4 mesh, a dipole correction, and Gaussian smearing of 0.2 eV, extrapolated to zero. Slabs and gases were relaxed in r²SCAN+rVV10. RPBE and rev-vdW-DF2 are single points on the r²SCAN+rVV10 structures and lattice, and of those only rev-vdW-DF2 has dispersion. The cell keeps the untreated lattice, so a modified layer can be strained. Energies have no zero-point, thermal or spin–orbit terms, and none is a barrier. Each slab's energy had a search for lower electronic states, spin-polarised ones included. Each gas is the lowest of a few shapes, in each functional's own lowest spin, which needn't be the measured ground state.", "starting_surface": "Zr₃₂N₃₂, over 83.8 Å². The slab was cut from the bulk crystal, with 4 atomic layers. The lowest 2 are held at the bulk's places.", "search": "Basin hopping with short anneals, on the learned potentials PET-MAD-XS and PET-MAD-S (1.6), which have no spin, tried 16,561 structures, with the added atoms on the surface, in its bonds and beneath it. From the lowest, 200 more were tried on another learned potential. The lowest structures on like materials, at a neighbouring coverage (after a further search) and with other added elements were also tried here, first on a learned potential. The structure shown was missed by this coverage's own search, and made from the lowest on a material with other elements of the same groups. The surface's own atoms could move, but none was added or lost. A structure didn't count if a molecule had come off, if two like added atoms had bonded, if one lay among the held atoms, or if it stood over 6 Å above the starting top. DFT calculated 20 of them and relaxed 6, with PET-MAD-S choosing the optimiser's steps. DFT ranked them without spin, apart from the few that had a search for lower states, and then tried 15 of the others again with spin. The lowest in this cell needn't be the real surface's form, nor one that it can reach.", "known_errors": "This surface's values haven't been checked against measurements. On elemental metals, r²SCAN+rVV10 overbound 14 measured adatoms by a mean 12% of their bonds (0.41 eV), and RPBE erred by 5%. Against nine measured enthalpies of reactions among main-group gases, the bare electronic energies were off by a mean 2% (0.16 eV) in r²SCAN+rVV10, 8% in RPBE, 5% in rev-vdW-DF2 and 2% in HSE06. Against four of tungsten's fluorides, which also lack spin–orbit coupling, r²SCAN+rVV10 overbound by a mean 7% (0.9 eV). Removal energies haven't been checked against measurements, and aren't etch rates. They can jump by several eV between coverages, with how well the hole heals. Of about 1,600 whose remaining atoms another calculation also reached, a fifth were over 10% lower with the rest in its lowest known form. RPBE's removal energies can be far below the others'. In one test each on Si, TiN and HfO₂, relaxing the slabs in RPBE at its own volume raised them by 1, 5 and 19% (up to 0.65 eV), which closed under a fifth of that difference. A second search, twice as hard and from another seed, ended over 0.05 eV a cell above or below the first in 3 of 78 plain overlayers, and in 33 of 76 rebuilt layers. Those 33 differed by a median 3% of the mean reaction energy (0.04 eV), and four by over 10%. On the same structures and one k-point, VASP differed from our DFT code by a mean 0.7% in both 173 reaction energies (0.01 eV) and 100 removal energies (0.03 eV). Lower structures can still have been missed. A rebuilt layer's shift of levels depends on the structure that its search ended in, which all the methods share. In 76 such layers a second search moved it by a mean 22% (0.24 eV) in r²SCAN+rVV10, and by up to 2 eV, with a change of sign. It moved 78 plain overlayers' shifts by a mean 4%, and seven of those by 0.05 to 0.5 eV.", "doubts": ["Some of these results are doubtful; see the notes after them."], "lowest_structure_in_r²SCAN+rVV10": "Back bonds broken in the cell: 24. Added atoms that lie beneath a neighbour: 4. Atoms other than H, N, O, S and halogens that lie over 1.2 Å from the starting places that they best match: 8 Zr (up to 3.2 Å; 4 lifted by over 1.5 Å, and at most 2.9). With so many moved, another matching of the atoms could give far fewer broken and new bonds.", "reaction_energies_eV (negative is downhill)": [{"reaction": "1/2 S₂(g) → S(surface)", "mean_from_the_starting_surface": {"r²SCAN+rVV10": -1.84, "RPBE": -1.24, "rev-vdW-DF2": -1.58}, "methods_on_its_sign": "they agree", "mean_from_8_to_12_in_the_cell": {"r²SCAN+rVV10": -0.68, "RPBE": -0.28, "rev-vdW-DF2": -0.62}}, {"reaction": "S(g) → S(surface)", "mean_from_the_starting_surface": {"r²SCAN+rVV10": -4.26, "RPBE": -3.58, "rev-vdW-DF2": -4.04}, "methods_on_its_sign": "they agree"}, {"reaction": "H₂S(g) → S(surface) + H₂(g)", "mean_from_the_starting_surface": {"r²SCAN+rVV10": -1.02, "RPBE": -0.47, "rev-vdW-DF2": -0.81}, "methods_on_its_sign": "they agree"}], "taking_off_an_atom": {"about": "The energy to take one atom of the surface into the gas, alone or with ligands from within 5 Å. PET-MAD-S ranked up to 12 unlike atoms that have enough within that reach, mostly with only their own and the nearest others, and DFT relaxed what the easiest of those left behind. That had no further search, so each value is an upper bound on its reaction's energy in this cell. A lone atom was taken from a modified site. Bonds and moves are net changes, since a like atom can drop into the hole. Only these products were tried.", "from_this_surface": [{"leaves_as": "Zr(g)", "its_unpaired_electrons_in_r²SCAN+rVV10": 4, "energy_eV": {"r²SCAN+rVV10": 12.07, "RPBE": 10.98, "rev-vdW-DF2": 12.14}, "methods_on_the_sign": "they agree", "bonds_cut": {"Zr–N": 2, "Zr–S": 3}, "atoms_tried": 2, "largest_move_of_the_rest_Å": 0.83, "with_the_rest_in_its_lowest_known_form": {"about": "Another calculation reached a lower structure of the remaining atoms, by taking Zr off the surface with added S (12 in the cell), in another structure of that surface. Getting there from this one may take several hops, which weren't calculated.", "energy_eV": {"r²SCAN+rVV10": 11.78, "RPBE": 10.56, "rev-vdW-DF2": 12.45}}}], "from_the_starting_surface": [{"leaves_as": "Zr(g)", "its_unpaired_electrons_in_r²SCAN+rVV10": 4, "energy_eV": {"r²SCAN+rVV10": 8.88, "RPBE": 8.31, "rev-vdW-DF2": 9.48}, "methods_on_the_sign": "they agree", "bonds_cut": {"Zr–N": 5}, "atoms_tried": 1, "largest_move_of_the_rest_Å": 0.18}]}, "the_modified_layer": {"about": "All in r²SCAN+rVV10, as means over each group. For the surface's own atoms, two numbers are the values before and after the modification. Bonds are judged by distance. A back bond joins two of the starting surface's atoms, other than H and terminal groups, and counts as broken once it's 25% longer or another atom has gone into it. ICOHP (more negative for a stronger covalent bond, and not a bond energy) and the bond order ICOBI come from our DFT code's own, still provisional projection, and compare only between bonds of the same elements. Bader's charges are left out where their basins are in doubt. Löwdin's depend on the projection, and show only trends.", "added_atoms": [{"atoms": "4 S, bonded to 4 Zr", "height_over_those_Å": 0.85, "Bader_charge_e": -1.18, "Löwdin_charge_e": -0.48, "S–Zr": {"length_Å": 2.702, "range_Å": [2.45, 2.85], "ICOHP_eV": -2.78, "ICOBI": 0.49}}, {"atoms": "4 S, bonded to 4 Zr, with at least one of those over 0.6 Å above it", "height_over_those_Å": 0.17, "Bader_charge_e": -1.15, "Löwdin_charge_e": -0.41, "S–Zr": {"length_Å": 2.647, "range_Å": [2.58, 2.69], "ICOHP_eV": -2.93, "ICOBI": 0.52}}, {"atoms": "4 S, bonded to 1 N", "height_over_those_Å": 1.75, "Bader_charge_e": -0.2, "Löwdin_charge_e": 0.06, "S–N": {"length_Å": 1.752, "ICOHP_eV": -7.21, "ICOBI": 0.92}}], "lowest_and_highest_added_atom_over_the_starting_top_Å": [0.1, 4.24], "mean_distance_to_the_nearest_like_added_atom_Å": {"S": 3.44}, "the_surface's_atoms": [{"atoms": "4 lifted N, bonded to 1 S of the added atoms", "rise_Å": 2.5, "Bader_charge_e": [-1.93, -1.44], "change_of_Löwdin_charge_e": 0.18, "back_bonds_an_atom": {"before": 5.0, "kept": 3.0, "broken": 2.0}, "kept_back_bonds": {"to": "Zr", "length_Å": [2.293, 2.158], "ICOHP_eV": [-3.58, -4.3], "ICOBI": [0.555, 0.611]}}, {"atoms": "4 Zr, bonded to 2 S of the added atoms", "rise_Å": 0.38, "Bader_charge_e": [1.91, 2.21], "change_of_Löwdin_charge_e": 0.28, "back_bonds_an_atom": {"before": 6.0, "kept": 5.0, "broken": 1.0}, "kept_back_bonds": {"to": "N", "length_Å": [2.288, 2.4], "ICOHP_eV": [-3.19, -2.91], "ICOBI": [0.429, 0.458]}}, {"atoms": "4 Zr, bonded to 3 S of the added atoms", "rise_Å": 1.1, "Bader_charge_e": [1.99, 2.35], "change_of_Löwdin_charge_e": 0.24, "back_bonds_an_atom": {"before": 5.0, "kept": 3.0, "broken": 2.0}, "kept_back_bonds": {"to": "N", "length_Å": [2.293, 2.101], "ICOHP_eV": [-3.58, -5.35], "ICOBI": [0.555, 0.787]}}, {"atoms": "4 lifted Zr, bonded to 3 S of the added atoms", "rise_Å": 2.89, "Bader_charge_e": [1.99, 2.16], "change_of_Löwdin_charge_e": -0.01, "back_bonds_an_atom": {"before": 5.0, "kept": 2.0, "broken": 3.0}, "kept_back_bonds": {"to": "N", "length_Å": [2.293, 2.133], "ICOHP_eV": [-3.58, -4.46], "ICOBI": [0.555, 0.657]}}], "broken_back_bonds_in_the_cell": 24}, "levels_eV": {"work_function_before_and_after": {"r²SCAN+rVV10": [2.29, 4.78], "RPBE": [2.13, 4.62], "rev-vdW-DF2": [2.72, 4.9]}, "its_change": {"r²SCAN+rVV10": 2.49, "RPBE": 2.5, "rev-vdW-DF2": 2.17}}, "other_structures": {"others_that_r²SCAN+rVV10_relaxed_to_within_0.01_to_0.2_eV_a_cell": 0, "some_with_other_sites_or_bonds (which needn't be the next lowest)": [{"r²SCAN+rVV10_energy_above_this_one_eV_a_cell": 0.35, "added_atoms": "3 S bonded to 4 Zr, with at least one of those over 0.6 Å above it; 2 S bonded to 1 N and 1 Zr; 2 S bonded to 2 Zr; 2 S bonded to 3 Zr, with at least one of those over 0.6 Å above it; 2 S bonded to 5 Zr, with at least one of those over 0.6 Å above it; 1 S bonded to 3 Zr. Broken bonds of the surface's own: 40. New ones: 8."}, {"r²SCAN+rVV10_energy_above_this_one_eV_a_cell": 0.52, "added_atoms": "4 S bonded to 5 Zr, with at least one of those over 0.6 Å above it; 2 S bonded to 1 N and 1 Zr; 2 S bonded to 2 Zr; 2 S bonded to 3 Zr, with at least one of those over 0.6 Å above it; 1 S bonded to 3 Zr; 1 S bonded to 4 Zr, with at least one of those over 0.6 Å above it. Broken bonds of the surface's own: 39. New ones: 7."}]}, "structure": {"about": "Relaxed in r²SCAN+rVV10, in Cartesian Å, and without its 32 deepest atoms.", "cell": [[9.154, 0.0, 0.0], [0.0, 9.154, 0.0], [0.0, 0.0, 26.0]], "added": ["S 7.87 6.41 13.16", "S 3.29 1.84 13.16", "S 7.32 1.28 13.16", "S 2.74 5.86 13.16", "S 1.19 8.62 11.61", "S 5.76 4.05 11.61", "S 5.11 7.97 11.61", "S 0.53 3.39 11.61", "S 7.75 8.02 9.02", "S 1.13 5.98 9.02", "S 3.17 3.44 9.02", "S 5.71 1.41 9.02"], "others": ["Zr 5.26 1.26 11.66", "Zr 0.69 5.84 11.66", "Zr 7.89 8.47 11.66", "Zr 3.32 3.89 11.66", "N 7.79 6.35 11.41", "N 3.21 1.77 11.41", "N 7.38 1.37 11.41", "N 2.80 5.94 11.41", "Zr 3.13 7.49 9.87", "Zr 7.71 2.91 9.87", "Zr 6.24 6.02 9.87", "Zr 1.67 1.44 9.87", "N 0.01 2.07 8.76", "N 4.59 6.65 8.76", "N 7.08 4.57 8.76", "N 2.51 9.15 8.76", "Zr 9.08 6.94 6.95", "Zr 6.80 0.07 6.95", "Zr 4.51 2.36 6.95", "Zr 2.22 4.65 6.95", "Zr 2.33 9.12 6.72", "Zr 4.61 6.83 6.72", "Zr 6.90 4.55 6.72", "Zr 0.03 2.25 6.72", "N 4.60 0.01 6.49", "N 0.03 4.58 6.49", "N 4.57 4.55 6.49", "N 9.15 9.13 6.49", "N 6.87 2.30 6.47", "N 6.86 6.86 6.47", "N 2.29 6.88 6.47", "N 2.28 2.28 6.47"]}, "notes_on_the_results": {"doubts": ["In r²SCAN+rVV10 the work function of the slab's held back has moved by -0.57 eV (21%), so the slab is thin for this layer."]}, "run_times": ["r²SCAN+rVV10 relaxation of the starting surface in our DFT code, with other functionals' single points (64 atoms): 1,320 s on 16 vCPUs (AMD EPYC).", "r²SCAN+rVV10 relaxations of a gas in our DFT code, with other functionals' single points, 5 runs (1 to 3 atoms): 29 to 671 s each on 8 vCPUs (AMD EPYC, Intel Xeon).", "relaxations with the treatment undone, on the learned potential PET-MAD-S (1.6): 15 s on 32 vCPUs (AMD EPYC 9755).", "r²SCAN+rVV10 relaxations of the surfaces that products leave behind, in our DFT code, with other functionals' single points, 2 runs (63 to 75 atoms): 654 to 1,021 s each on 32 vCPUs (AMD EPYC 9755, Intel Xeon).", "basin hopping on the learned potentials PET-MAD-XS and PET-MAD-S (1.6), 3 runs (76 atoms): 1,102 to 2,236 s each on 16 vCPUs (AMD EPYC, Intel Xeon).", "random changes to structures, with no calculation: 5 s on 4 vCPUs (Intel Xeon).", "relaxations with a learned potential, and not DFT, 5 runs (76 atoms): 1 to 24 s each on one shared H100.", "r²SCAN+rVV10 relaxations of a coverage's candidates in our DFT code, with other functionals' single points, 3 runs (76 atoms): 1,014 to 2,077 s each on 32 vCPUs (AMD EPYC, AMD EPYC 9755)."]}